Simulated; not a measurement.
{"formula": "MgGeP2", "space_group": "I-42d", "property": "point defect", "of": {"defect": "Ge on P's site"}, "method": {"name": "DD-RSH-CAM supercell at one k-point, with the atoms held where r²SCAN left them after a search in PBEsol, and corrected for its size", "program": "VASP 6.6.1, with our DFT code for the band gap and the permittivities, and pydefect 0.10.1 for the correction", "known_error": "This sort of defect wasn't checked systematically, but donors' levels deeper than 0.1 eV were 0.4 eV from measured ones on average, and anion vacancies' 0.2 eV."}, "notes": ["Charges from +3 to −1 were calculated, in a supercell of 48 atoms whose images lie 10.5 Å apart. There, at one mean-value k-point, away from Γ, VASP relaxed 17 defect structures with PBEsol, and then, with r²SCAN, the best at each charge that the defect held. A relaxation stops, often at its first step in the second functional, once it is predicted to gain under 4 meV more in the first or 8 meV in the second, and that gain is counted. One that runs out of steps may have up to 50 meV left. The size correction (after Kumagai and Oba) uses a static permittivity of 10.4 to 11.0 by axis.", "Only the nearest neighbours are listed, so longer bonds may be left out.", "The remaining notes are on the crystal's structure and ground state.", "The gap in r²SCAN is typically 20 to 30% too narrow, by our tests."], "values": {"host_band_gap_eV": 2.23, "stable_charges": [1, 0, -1], "transition_levels": [{"charges": "+1/0", "above_valence_band_eV": 0.49, "below_conduction_band_eV": 1.74}, {"charges": "0/-1", "above_valence_band_eV": 1.14, "below_conduction_band_eV": 1.08}]}, "structure": {"cell": {"a": 5.765, "c": 10.616}, "sites": [["Mg", "4a", 0, 0, 0], ["Ge", "4b", 0, 0, 0.5], ["P", "8d", 0.2804, 0.25, 0.125]], "relaxed_in": "r²SCAN", "starting_structure": "a calculated one from the Materials Project"}, "ground_state": {"method": "r²SCAN", "program": "our DFT code", "energy_above_hull_meV_per_atom": 4, "magnetic_order": "none"}, "notes_on_the_results": {"notes": ["VASP then ran DD-RSH-CAM on five of the defect's structures and on the perfect cell, with the atoms held. Those are the states that were stable in r²SCAN or might become so, and the hybrid hasn't tested any other charge. The valence-band top is the perfect cell's highest level, moved by r²SCAN's step from its k-point to the true top, and the gap of 2.2 eV is DD-RSH-CAM's by our DFT code. DD-RSH-CAM's share of exact exchange falls from 100% at short range to 12% at long range, which is the inverse of the crystal's electronic permittivity, and is half way between at 0.4 Å.", "As the Fermi level rises through the gap, the defect's charge goes from +1 to 0, then −1. (+1/0) lies 0.49 eV above the valence-band top and 1.74 eV below the conduction-band bottom. (0/−1) lies 1.14 eV above the valence-band top and 1.08 eV below the conduction-band bottom.", "Counting from the valence-band top, the study from r²SCAN's energies, in HSE06's gap of 2.1 eV, has (+1/0) at 0.29 eV; (0/−1) at 1.04 eV. That puts (+1/0) 1.82 eV and (0/−1) 1.07 eV below HSE06's conduction-band bottom.", "At a charge of −1, it has 2 Ge at 2.39 Å and 2 Mg at 2.56 Å, where P had 2 Ge at 2.33 Å and 2 Mg at 2.54 Å. At a charge of 0, with one unpaired electron and 60% of the atoms' spin on one Ge, it has 2 Ge at 2.42 Å and 2 Mg at 2.63 to 2.71 Å, where P had 2 Ge at 2.33 Å and 2 Mg at 2.54 Å. At a charge of +1, it has 2 Ge at 2.40 to 2.48 Å, 1 P at 2.62 Å and 1 Mg at 2.65 Å, where P had 2 Ge at 2.33 Å and 2 Mg at 2.54 Å (of which 1 Mg is now 3.52 Å away), and lies 0.8 Å off the site."]}, "run_times": {"this_property": ["Our DFT code, r²SCAN DFPT permittivity and Born charges with their ground state (8 atoms, 5×5×5 k-mesh, further k-points of its own for the field's response): 41 s on 4 vCPUs (Intel Xeon 6975P-C).", "Our DFT code, RPA@r²SCAN dielectric matrix at one q-point with its ground state (8 atoms, 4 k-points, 736 empty bands, 150 eV screening cutoff): 8 s on 16 vCPUs (AMD EPYC).", "Our DFT code, DD-RSH-CAM single point (8 atoms, 75 k-points): 21 s on 16 vCPUs (Intel Xeon).", "Our DFT code, DD-RSH-CAM's screened stand-in single point with band energies (8 atoms, 75 k-points, bands at 2 k-points): 45 s on 16 vCPUs (AMD EPYC).", "Our DFT code, r²SCAN single point (8 atoms, 75 k-points): 6 s on 4 vCPUs (AMD EPYC).", "Our DFT code, HSE06 single point with band energies (8 atoms, 75 k-points, bands at 2 k-points): 31 s on 16 vCPUs (AMD EPYC).", "Our DFT code, r²SCAN single point with band energies (8 atoms, 5×5×5 k-mesh, bands at 4 k-points): 6 s on 4 vCPUs (AMD EPYC).", "Our DFT code, r²SCAN DFPT Γ-point phonons, permittivity and Born charges with their ground state (8 atoms, 5×5×5 k-mesh, further k-points of its own for the field's response): 55 s on 4 vCPUs (AMD EPYC 9R45).", "pydefect, finite-size charge corrections, 28 runs: 2 to 3 s each on 4 vCPUs, summing to 59 s.", "Its runs, timed or not, include those on the perfect crystal, and the semilocal search for the defect's structures."]}}